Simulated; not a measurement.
{"formula": "YSc12In3", "space_group": "P4/mmm", "property": "magnetic ground state among collinear orders", "method": {"name": "r²SCAN", "program": "dft", "known_error": "On metals with no moment on V to Ni or in an f shell in our tests, it told rightly whether a magnet has a net moment or is an antiferromagnet in 4 of 7, gave moments to 7 of 18 that have no magnetic order, and made weak magnets' moments several times too large. Its competing phases and elements may have used any of our builds. Put on one zero, their energies agreed within 0.13 meV per atom in nine of ten, but about one magnetic run in fifty ended in another state."}, "notes": ["The moments are spins alone, and a site's is that within a sphere whose radius is about 0.4 of its atom's shortest bond.", "A label such as Sc2 counts that element's sites, in the structure's order.", "r²SCAN can give a metal moments that are too large, or that the real one lacks, and can choose the wrong order."], "caution": "Some of these results are doubtful; see the notes after them.", "values": {"magnetic_order": "antiferromagnetic", "kind_of_order_is_decided_in_this_method": false, "net_moment_μB_per_formula_unit": 0.0, "site_moments_μB": {"Sc2": [0.48, -0.48], "Sc3": [0.53, -0.53], "Sc4": [0.56, -0.56], "Sc5": [0.47, -0.47], "In1": [0.07, -0.07], "In2": [0.06, -0.06]}, "list_of_orders": [{"order": "the ground state's order (spins opposed in none of the Sc2–Sc3 pairs at 4.46 Å and all of the Sc4–Sc4 pairs at 5.10 Å)", "energy_meV_per_magnetic_atom": -0.3}, {"order": "parallel spins", "energy_meV_per_magnetic_atom": 0}, {"order": "spins opposed in all of the Sc2–Sc3 pairs at 4.46 Å and none of the Sc4–Sc4 pairs at 5.10 Å (0.3 to 0.7 μB on only 7/11 of the Sc)", "energy_meV_per_magnetic_atom": 3.4}]}, "structure": {"cell": {"a": 4.6, "c": 18.265}, "sites": [["Y", "1a", 0, 0, 0], ["Sc", "1c", 0.5, 0.5, 0], ["Sc", "1d", 0.5, 0.5, 0.5], ["Sc", "2h", 0.5, 0.5, 0.2585], ["Sc", "4i", 0, 0.5, 0.1332], ["Sc", "4i", 0, 0.5, 0.378], ["In", "1b", 0, 0, 0.5], ["In", "2g", 0, 0, 0.2556]], "relaxed_in": "r²SCAN", "starting_structure": "a calculated one from the Alexandria database"}, "ground_state": {"method": "r²SCAN", "program": "dft", "energy_above_hull_meV_per_atom": 54}, "notes_on_the_results": {"notes": ["By their coarse meshes of k-points, the list's energies can be several meV off.", "The magnetic order is undecided, since the lowest states are too close to rank with confidence. One of them has a net moment of 7.0 μB per formula unit, and the values are for another. Spins are parallel out to 4.60 Å, and opposed in all of the Sc4–Sc4 pairs at 4.87 Å and in none of the Sc5–Sc5 pairs at 5.52 Å.", "This is the lowest state found from 77 collinear starts. The list's distances and energies, per magnetic atom, are from rougher runs with fewer k-points, on the structure relaxed from parallel spins. With the two compared states relaxed and with the full k-points, this state lies 1.9 meV per magnetic atom below parallel spins. The list leaves out further states, from +3.7 up. The atoms that count as magnetic here are 11/12 of the Sc."]}}